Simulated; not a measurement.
{"formula": "Ge", "space_group": "Fd-3m", "property": "the elastic constants, and the bulk, shear and Young's moduli", "method": {"name": "small strains, starting from the crystal as relaxed in BEEF-vdW", "program": "VASP 6.6.1", "run_in": "BEEF-vdW", "as_run": ["VASP strained the relaxed crystal, in BEEF-vdW."], "in_general": "The cell is strained slightly along each independent direction, its atoms are relaxed, and the elastic constants are read from the stresses, in the ground state's own method and magnetic order. The moduli are Hill's means for a dense polycrystal at 0 K. They say how a perfect crystal gives at first, and nothing of when it yields or breaks. Our DFT code, VASP or ABINIT gives the forces and stresses, and our own scripts fit the constants to them. Outside our DFT code they also relax the atoms, and they correct VASP's stress for its cutoff."}, "notes": ["VASP strained the relaxed crystal, in BEEF-vdW."], "values": {"bulk_modulus_in_GPa": 55, "shear_modulus_in_GPa": 44, "Young's_modulus_in_GPa": 104}, "structure": {"origin_choice": 2, "cell": {"a": 5.803}, "sites": [["Ge", "8a", 0.125, 0.125, 0.125]], "relaxed_in": "BEEF-vdW", "starting_structure": "a measured one from the Crystallography Open Database"}, "notes_on_the_results": {"notes": ["Elastic constants in GPa (atoms relaxed under strains of about 2%): C₁₁ = 98.5, C₁₂ = 33.4, C₄₄ = 53.7.", "A polycrystal, by Hill's mean: bulk modulus 55.1 GPa, shear modulus 43.9 GPa, Young's modulus 104 GPa, Poisson's ratio 0.19."]}, "run_times": {"this_calculation": ["The learned potential PET-OMat, finite-difference Hessian to precondition DFT's relaxation, 2 runs (2 atoms): 7 to 8 s each on 4 vCPUs (AMD EPYC).", "VASP, BEEF-vdW relaxation in a fixed cell for the elastic constants, 2 runs (2 atoms, 20×20×20 k-mesh): 4.5 min (3 steps) and 4.8 min (2 steps) on 16 vCPUs (AMD EPYC).", "Together these used 2.5 vCPU-hours."]}}